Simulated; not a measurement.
{"formula": "Fe2As3Se", "space_group": "Pm", "property": "magnetic moments under pressure", "method": {"name": "r²SCAN, from cells of slightly less and more volume with the shape and atoms relaxed, at 0 K", "program": "dft", "known_error": "In our tests of r²SCAN on three strongly magnetic metals, the net moment's fall with pressure was within 12% of the measured one in two of them, but three times too small in YFe₂, and in 29 crystals whose d ln m/d ln V was 1 or more, another meta-GGA found no magnetic order in half, and typically differed by a factor of two in the rest."}, "notes": ["The remaining notes are on the crystal's structure and ground state.", "r²SCAN can give a metal moments that are too large, or that the real one lacks, and can choose the wrong order."], "values": {"log_moment_slope_with_log_volume": 4.71, "hydrostatic_bulk_modulus_GPa": 99.7}, "structure": {"cell": {"a": 5.117, "b": 3.106, "c": 5.933, "beta": 90.48}, "sites": [["Fe", "1a", 0, 0, 0], ["Fe", "1b", 0.4962, 0.5, 0.4976], ["As", "1a", 0.1813, 0, 0.6332], ["As", "1a", 0.8138, 0, 0.3638], ["As", "1b", 0.6925, 0.5, 0.8539], ["Se", "1b", 0.3145, 0.5, 0.1308]], "relaxed_in": "r²SCAN", "starting_structure": "a calculated one from the Open Quantum Materials Database"}, "ground_state": {"method": "r²SCAN", "program": "dft", "energy_above_hull_meV_per_atom": 31, "magnetic_order": "ferrimagnetic"}, "notes_on_the_results": {"notes": ["With 2% less and more volume (steps of 0.02 in ln V), and the shape and atoms relaxed, in the same magnetic order, the pressure changes by +2.24 and −1.75 GPa, which is a bulk modulus of 99.7 GPa. Each 1% of volume changes a by 0.05%, b by 0.72% and c by 0.24%, and the angles too.", "The integral of the spin density's size, which is 0.44 μB per atom, changes by −8.62% when squeezed and by +10.22% when stretched, so d ln m/d ln V is 4.71. The net moment changes by +0.033 and −0.044 μB per formula unit."]}, "run_times": {"this_property": ["r²SCAN relaxation in a fixed cell, 9 runs (6 atoms, 924 k-points, spin-polarised): from 43 s (3 steps) to 79 s (4 steps) on 16 vCPUs (AMD EPYC), summing to 8.6 min."]}}